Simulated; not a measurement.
{"formula": "Ti2Rh", "space_group": "I4/mmm", "property": "core-level shift in X-ray photoemission", "of": {"line": "Rh 3d", "reference": "rhodium, in space group 225"}, "method": {"name": "r²SCAN without spin–orbit coupling, with a core electron lifted to the Fermi level on one atom in a supercell of 27 atoms, and the valence electrons relaxed (ΔSCF). Our own script subtracts the reference crystal's result", "program": "VASP 6.6.1", "known_error": "In our tests on 43 lines of metals it missed the measured shifts by 0.3 eV on average, and Pd's and Pt's in intermetallics were about 0.6 too high."}, "notes": ["A positive shift is a higher binding energy than the reference's. The initial-state part is from the level's depth in the ground state, and the screening part is positive where the hole is screened less well than in the reference. Satellites, vibrations and surfaces are left out.", "The level's depth is from the crystal's own cell, and the screening part from two runs of the supercell with the same settings, with the hole and without. There the hole's atom is a species of its own, and the others may have softer PAW files.", "The reference was calculated at its measured structure."], "structure": {"cell": {"a": 3.049, "c": 9.808}, "sites": [["Ti", "4e", 0, 0, 0.3384], ["Rh", "2a", 0, 0, 0]], "relaxed_in": "r²SCAN", "starting_structure": "a calculated one from the Materials Project"}, "values": {"binding_energy_from_the_fermi_level_eV": 307.59, "binding_energy_shift_eV": 0.39, "initial_state_part_eV": 0.16, "screening_part_eV": 0.24, "counted_from": "the Fermi level", "reference_counted_from": "the Fermi level"}, "ground_state": {"method": "r²SCAN", "program": "our DFT code", "energy_above_hull_meV_per_atom": 0, "magnetic_order": "none"}, "run_times": {"this_property": ["VASP, r²SCAN ground state with its core levels, 2 runs: 19 s (1 atom, 25×25×25 k-mesh) and 56 s (3 atoms, 4,608 k-points) on 16 vCPUs (AMD EPYC).", "VASP, r²SCAN ΔSCF core-level binding energy from a ground state and a core-hole run, 2 runs (27 atoms, 4×4×4 k-mesh): 3.7 to 7.0 min each on 16 vCPUs (AMD EPYC).", "Together these used 3.2 vCPU-hours.", "Its runs, timed or not, include those on its reference."]}}